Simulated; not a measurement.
{"formula": "NaYW2O8", "space_group": "I-4", "property": "refractive index and optical absorption", "method": {"name": "r²SCAN by independent particles, moved to HSE06's gap, without excitons, local fields, phonons or spin–orbit coupling", "program": "dft", "known_error": "In our tests on 54 crystals with direct gaps over 1.2 eV, it missed the refractive index measured below the gap by 3% on average, while Abbe numbers were about a quarter too high, and absorption near the edge was often only half the measured."}, "notes": ["If p, d or f levels of W form a band edge, spin–orbit coupling mixes them, which can brighten a weak or forbidden transition, though not one that parity forbids, and can shrink the spread between polarisations.", "The onsets share the error of HSE06's gap. In our tests on 35 oxides of early transition metals to which it gave over 4 eV, HSE06's gap was always wider than the measured one, mostly an edge of absorption, by 1.0 eV on average.", "The remaining notes are on the crystal's structure and ground state.", "In a wide-gap oxide of Ti, V, Nb, Ta, Mo or W, the gap in r²SCAN is typically 0 to 15% below the measured edge of absorption, by our tests."], "structure": {"cell": {"a": 5.199, "c": 11.202}, "sites": [["Na", "2a", 0, 0, 0], ["Y", "2c", 0, 0.5, 0.25], ["W", "2b", 0, 0, 0.5], ["W", "2d", 0, 0.5, 0.75], ["O", "8g", 0.1493, 0.2423, 0.4101], ["O", "8g", 0.1647, 0.7427, 0.8335]], "relaxed_in": "r²SCAN", "starting_structure": "a calculated one from the Open Quantum Materials Database"}, "values": {"refractive_index_at_long_wavelengths": 2.01, "electronic_permittivity": 4.04, "refractive_index_at_589_nm": 2.05, "refractive_index_at_589_nm_by_polarisation": {"across c": 2.07, "along c": 2.01}, "birefringence_at_long_wavelengths": 0.049, "birefringence_at_589_nm": 0.053, "abbe_number": 36, "onset_of_direct_absorption_at_1_per_μm_eV": 5.49, "onset_above_band_gap_eV": 0.07, "onset_of_direct_absorption_at_10_per_μm_eV": 5.86, "direct_absorption_at_589_nm_per_μm": 0, "efficiency_of_an_ideal_solar_cell_0.5_μm_thick_by_direct_absorption_percent": 0.0}, "ground_state": {"method": "r²SCAN", "program": "dft", "energy_above_hull_meV_per_atom": 0, "magnetic_order": "none"}, "notes_on_the_results": {"notes": ["Every transition is moved up by 1.09 eV, which makes the least direct gap 5.47 eV, as in HSE06. The band gap in HSE06 is 5.42 eV, and without phonons nothing is absorbed between the two.", "The transition across r²SCAN's least direct gap, at Γ, is weak: its Kane energy 2|p|²/m is 0.07 eV, as a mean over polarisations (0.11 across c and 0.00 along c). That is summed over the 2 transitions within about 0.03 eV of the lowest. The first transition at that point whose mean Kane energy is 1 eV or more lies 0.88 eV higher.", "Some polarisation reaches 1 per μm at 5.48 eV, and at 5.57 eV all of them do, a spread of 0.09 eV. By axis, it is first reached at 5.48 eV across c and 5.57 eV along c.", "Up to 12 eV, the mean ε₂, smoothed by 0.1 eV, has peaks of 6.0 at 6.7 eV and 6.5 at 10.5 eV."]}, "run_times": {"this_property": ["HSE06 single point with band energies (12 atoms, 32 k-points, bands at 4 k-points): 14 s on 16 vCPUs (AMD EPYC).", "r²SCAN single point with independent-particle optics (12 atoms, 128 k-points, 98 bands, k·p interpolation between the k-points): 34 s on 4 vCPUs (AMD EPYC).", "r²SCAN single point with independent-particle optics (12 atoms, 128 k-points, 1 k-point for the optics, 36 empty bands): 17 s on 4 vCPUs (AMD EPYC).", "Together these used 7.1 vCPU-minutes."]}}